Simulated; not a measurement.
{"property": "capture of carriers at a defect's level", "host": "monoclinic ZrO₂", "formula": "ZrO2", "space_group": "P2_1/c", "defect": "Fe on a site of Zr", "symbol": "Fe_Zr", "level": "(0/-1)", "series": ["Capture at the levels of Fe_Zr in monoclinic ZrO₂", "Capture at the (0/-1) level of Fe_Zr in monoclinic ZrO₂, alone and with a neighbouring defect", "Capture at the (0/-1) level of defects on a site of Zr in monoclinic ZrO₂", "Capture at the (0/-1) level of Fe on a cation's site, in several hosts"], "method": "Every value is calculated by DFT, and not measured, in our plane-wave PAW DFT code. Each is under its method's name: the screened hybrid HSE06; DD-r²SCAN, which is r²SCAN with a share of 1/ε∞ = 0.206 of unscreened exact exchange; the middle-range hybrid HISS; or plain r²SCAN, whose gap is too narrow. The cell has 144 sites, on r²SCAN's lattice, with one mean-value k-point and smooth cutoffs centred on 510 eV (HSE06 and HISS) and 540 eV (DD-r²SCAN and r²SCAN). Each charge's start came from a search of many sites, shapes and spins in r²SCAN and HSE06. HSE06 relaxed those starts. To find two states that a downhill path joins, one charge's structure is then given the other charge and relaxed. Each method relaxed both states at those spins, and followed each along the line through the minima, with closed shells kept unpolarised. Lower electronic states were searched for at both minima's structures, and not at the other points. The points take a looser SCF tolerance than the default, which moved a test's energy by under 0.2 meV. Where the carrier leaves its orbital on the defect, the difference of the two curves is extended as a straight line. Levels have Kumagai and Oba's correction (Phys. Rev. B 89, 195205), and count from that method's own band edges. The ions beyond the cell are added, as a second vibration that a point charge displaces, to the relaxation energies, Huang–Rhys factors, light, barriers and cross-sections. Cross-sections follow Alkauskas, Yan and Van de Walle (Phys. Rev. B 90, 075202), on each method's anharmonic curves. All take HSE06's electron–phonon coupling with the bands within 26 meV of the edge, uncorrected for the cell's charge, and a point charge's Sommerfeld factor at HSE06's harmonic mean mass. That analysis is by our own code. There is no spin–orbit coupling, dispersion term, vibrational entropy or narrowing of the gap by vibrations.", "lab_check": {"result": "This kind missed most of the marks that were set before it was compared with measurements. Only its levels passed. The figures are HSE06's, mostly for Si, Ge and GaN, and no gate oxide or silicon nitride was checked.", "levels": "Passed in HSE06 and DD-r²SCAN, and missed in the other two. 55 of 57 were found, and missed by 0.13 eV on average (10% of the gap), and by up to 0.67. DD-r²SCAN's missed by 0.13, HISS's by 0.18 and r²SCAN's by 0.28. Differences within a host missed by 0.14 eV, which is 90% of their mean size, though those over 0.2 eV had the right sign in 93% of pairs. The only three in oxides (Ga₂O₃ and ZnO) were all about 0.4 eV too shallow (34 to 71% of their depth). HSE06's gaps of GaN and AlN are 8% too narrow, and the other hybrids' 5 to 16% too wide. Oxides' gaps may be further off.", "relaxation_energies": "Missed. 20 were too large by 0.17 eV on average (53% of the measured mean), as an offset and not a factor, and the other hybrids' were larger still. In GaN about 0.07 eV of that comes from how the measured ones are defined. Changes within a host were good to 28%, and those over 0.1 eV had the right sign in 96% of pairs. Ten phonon energies were 37% too low, largely as they leave out the ions beyond the cell.", "light": "Missed. All 16 energies were too low, by 0.45 eV on average (17%; DD-r²SCAN's missed by 12% and HISS's by 11%) and by up to 1.3 in ZnO, though changes over 0.2 eV within a host all had the right sign. Ten widths in GaN were within 11% on average, but their order was unreliable.", "cross_sections": "Missed badly. 30 of 44 got a value. The 16 that release under three times their relaxation energy were off by a median factor of 10, and by up to 10⁵. The other 14 were off by a median factor of about 6,000, and by up to 10¹⁰ or more, nearly all too low, as were all 7 at attractive centres.", "barriers": "Missed. The cross-sections' own had a value for only 11, which missed by 0.02 eV on average, or as much as their size. Of the 16 classical barriers on the curves, 8 were under 0.1 eV, and the rest were 0.12 to 2.3 eV. So a high barrier or a small cross-section here doesn't show that the real capture is slow."}, "known_error": "A random sample, of 69 levels of 25 defects, was repeated in HSE06 in a cell about twice as large, at one k-point. In gaps over 2 eV the levels moved by 0.3% of the gap on average, the relaxation energies by 1.5% of their mean and the barriers by 5% of theirs. In narrower gaps those were 1.3%, 7% and 27%, the last mostly in a few cases. Cross-sections typically moved under twofold, but at worst by over 10⁵ (in Ge). By the later, fuller set of those repeats, about one in nine distances between the minima, and one in seven Huang–Rhys factors, moved by 10% or more. Searching 26 crossings in all coordinates changed their barriers by about 20% of their mean, and lowered 5 by over 0.1 eV. In a small cell, VASP's HSE06 repeated 172 sums of the two relaxation energies to 0.3% of their mean in the wider gaps, and to 0.5% in the narrower. In one more it ended in another electronic state, and was 55% higher. A barrier that rests on an extended curve is rough. Searching 47 defects again, with three times the random moves, found a state that was over 0.1 eV lower at 5 of their 154 stable charges (3%), all in oxides.", "definitions": "Q is the mass-weighted distance along the straight line from the higher charge's minimum (x = 0) to the lower's (x = 1). A charge's relaxation energy is its energy at the other's structure above its own minimum. Its phonon energy is from the cell's curvature along Q about that minimum, and its Huang–Rhys factor counts the phonons in its relaxation. A barrier on the curves is the least classical energy at which the two states meet, with the carrier at its band's edge. Tunnelling or a crossing off the line can make a real activation energy far lower, and a repulsive centre's field adds to it. Marcus's is (released − λ)²/4λ, for the mean relaxation energy λ, where the two are within twofold. A capture is inverted if it releases more than the final charge's relaxation energy. Light's energies are vertical ones, between the level and that band's edge. They're given where they lie in the gap and both charges keep the carrier on the defect, and don't show that it glows. A width is at half height, for a Gaussian. It takes one vibration along the line for all those in the cell, and so is narrower than they would give wherever soft and stiff ones both take part. A cross-section is for direct capture by many phonons alone, into one final structure, and is the coefficient over √(3kT/m), with the density-of-states mass. It leaves out capture through excited or hydrogen-like states, other vibrations, Auger capture and light, so a real one can be far larger. The carrier is taken to be in its band, though many oxides trap holes by themselves. A host's atom between the sites, with an empty site beside it, has sometimes just swung aside by about 1 Å, with its bonds whole. A small v is a vacancy.", "notes_with_values_in_HSE06_unless_they_name_another_method": ["In this host HSE06 traps a hole with no defect, about 0.18 eV from its band's edge. So a defect binds one only by as much as its level is deeper than that.", "Some of these results are doubtful; see the notes after them."], "band_gap_eV": {"HSE06": 5.29, "DD-r²SCAN": 6.01, "HISS": 6.14, "r²SCAN": 4.15}, "level_above_valence_band_eV": {"HSE06": 0.79, "DD-r²SCAN": 0.99, "HISS": 0.93, "r²SCAN": 0.69}, "distance_between_the_minima_u½Å": {"HSE06": 2.46, "DD-r²SCAN": 2.33, "HISS": 2.34, "r²SCAN": 2.42}, "longest_move_of_an_atom_Å": {"HSE06": 0.24, "DD-r²SCAN": 0.22, "HISS": 0.23, "r²SCAN": 0.2}, "part_of_each_relaxation_energy_from_ions_beyond_the_cell_eV": 0.27, "states": [{"charge": 0, "net_spin_μB": 4, "structure_in_HSE06": "One Fe lies on a 7-fold site of Zr, with 6 O at 1.81 to 2.30 Å.", "relaxation_is_a_rough_one_from_an_extended_curve_in": "HSE06 and r²SCAN", "relaxation_energy_eV": {"HSE06": 0.94, "DD-r²SCAN": 0.87, "HISS": 0.94, "r²SCAN": 0.87}, "phonon_energy_meV": {"HSE06": 34, "DD-r²SCAN": 35, "HISS": 37, "r²SCAN": 34}, "Huang_Rhys_factor": {"HSE06": 23.0, "DD-r²SCAN": 20.0, "HISS": 21.0, "r²SCAN": 21.0}}, {"charge": -1, "net_spin_μB": 5, "structure_in_HSE06": "One Fe lies on a 7-fold site of Zr, with 7 O at 1.96 to 2.54 Å.", "relaxation_energy_eV": {"HSE06": 1.25, "DD-r²SCAN": 1.2, "HISS": 1.33, "r²SCAN": 1.15}, "phonon_energy_meV": {"HSE06": 35, "DD-r²SCAN": 36, "HISS": 38, "r²SCAN": 33}, "Huang_Rhys_factor": {"HSE06": 31.0, "DD-r²SCAN": 29.0, "HISS": 31.0, "r²SCAN": 30.0}}], "electron_capture": {"reaction": "Fe_Zr(0) + e⁻ → Fe_Zr(-1)", "centre": "neutral", "energy_released_eV": {"HSE06": 4.5, "DD-r²SCAN": 5.02, "HISS": 5.21, "r²SCAN": 3.47}, "barrier_rests_on_an_extended_curve_in": "r²SCAN", "Marcus's_barrier_eV": {"HSE06": "over 2.5", "DD-r²SCAN": "over 2.5", "HISS": "over 2.5", "r²SCAN": 1.49}, "emitted_light_eV": {"HSE06": 3.25, "DD-r²SCAN": 3.83, "HISS": 3.88, "r²SCAN": 2.32}, "its_width_at_0_K_eV": {"HSE06": 0.61, "DD-r²SCAN": 0.61, "HISS": 0.65, "r²SCAN": 0.58}, "absorbed_light_that_frees_the_carrier_eV": {"DD-r²SCAN": 5.89}, "doubts_on_the_cross_section": "In HSE06 the capture releases over three times its relaxation energy, where one vibration gives far too little, and other routes usually take over.", "direct_multiphonon_cross_section_at_300_K_cm²": {"HSE06": "under 1e-24", "DD-r²SCAN": "under 1e-24", "HISS": "under 1e-24", "r²SCAN": "under 1e-24"}, "in_HSE06": {"coupling_eV_per_u½Å": 0.0097, "coupling_taken_at": "Fe_Zr(0)", "Sommerfeld_factor_at_300_K": 1.0}}, "hole_capture": {"reaction": "Fe_Zr(-1) + h⁺ → Fe_Zr(0)", "centre": "attractive", "energy_released_eV": {"HSE06": 0.79, "DD-r²SCAN": 0.99, "HISS": 0.93, "r²SCAN": 0.69}, "barrier_rests_on_an_extended_curve_in": "HSE06, DD-r²SCAN and r²SCAN", "barrier_on_the_curves_eV": {"HSE06": 0.01, "DD-r²SCAN": 0.01, "HISS": 0.0, "r²SCAN": 0.01}, "Marcus's_barrier_eV": {"HSE06": 0.02, "DD-r²SCAN": 0.0, "HISS": 0.01, "r²SCAN": 0.03}, "emitted_light_eV": {"DD-r²SCAN": 0.12}, "absorbed_light_that_frees_the_carrier_eV": {"HSE06": 2.04, "DD-r²SCAN": 2.18, "HISS": 2.25, "r²SCAN": 1.84}, "doubts_on_the_cross_section": "A value over 1.3e-14 cm² passes what s-wave scattering allows at 300 K, so it only shows that the capture is very fast.", "direct_multiphonon_cross_section_at_300_K_cm²": {"HSE06": 3.1e-14, "DD-r²SCAN": 3.7e-14, "HISS": 4e-14, "r²SCAN": 2.7e-14}, "its_range_among_the_hybrids_in_decades": 0.1, "in_HSE06": {"coupling_eV_per_u½Å": 0.011, "coupling_taken_at": "Fe_Zr(0)", "Sommerfeld_factor_at_300_K": 13.0, "coefficient_at_300_K_cm³_per_s": 2e-07, "cross_section_cm²": {"150 K": 6.9e-14, "450 K": 1.9e-14}, "its_activation_energy_near_300_K_eV": -0.03}}, "agreement_between_methods": {"the_level_lies": {"in the gap's lower half": "HSE06, DD-r²SCAN, HISS and r²SCAN"}, "the_lower_barrier_on_the_curves_is": {"the hole's": "HSE06, DD-r²SCAN, HISS and r²SCAN"}, "the_electron's_capture_is": {"inverted": "HSE06, DD-r²SCAN, HISS and r²SCAN"}, "the_hole's_capture_is": {"not inverted": "HSE06, HISS and r²SCAN", "inverted": "DD-r²SCAN"}, "range_of_λ_among_the_hybrids_as_percent_of_its_mean": 9}, "atoms_in_HSE06": {"orbital_that_takes_the_carrier": "By Löwdin's projections at x = 0.5 and one k-point, which can make like atoms differ, it has 23% on O2 (mostly p), 20% on Fe1 (mostly d), 17% on O1 (mostly p), 13% on O3 (mostly p) and 11% on O4 (mostly p), and 2% on the half of the atoms that is furthest from the defect.", "bonds_and_near_distances_that_change_most_Å_from_0_to_-1": ["O4–Zr2 2.546 → 2.303", "O2–Fe1 1.875 → 2.052", "O3–Fe1 1.997 → 2.173", "O4–Fe1 2.020 → 2.174", "O1–Fe1 1.813 → 1.956", "Zr1–O1 2.151 → 2.030"], "columns": "atom | place at x = 0, in Å from the defect's middle | move to x = 1, in Å | moments at x = 0 and 1, in μB | Bader charges likewise", "nearest_atoms": ["Fe1 | 0.00 0.00 0.00 | 0.02 -0.05 0.13 | 3.64 4.24 | 2.02 1.97", "O2 | -0.62 -0.68 -1.63 | -0.02 -0.05 -0.06 | -0.02 0.12 | -1.17 -1.31", "O3 | 1.55 -1.07 -0.65 | 0.12 -0.08 -0.10 | -0.01 0.08 | -1.29 -1.38", "O4 | 0.80 1.18 1.43 | 0.01 0.18 0.15 | 0.02 0.07 | -1.29 -1.37", "O5 | -0.98 -1.51 0.93 | -0.03 -0.01 0.01 | 0.15 0.14 | -1.30 -1.31", "O6 | 1.28 1.56 -1.10 | -0.02 -0.03 0.05 | 0.06 0.04 | -1.35 -1.36", "O7 | 1.43 -1.32 2.06 | -0.06 0.11 -0.10 | 0.01 0.03 | -1.34 -1.36", "Zr1 | -2.77 2.57 0.66 | 0.02 -0.04 -0.03 | 0.01 0.02 | 2.73 2.72", "Zr2 | -0.32 2.99 2.84 | 0.03 -0.02 -0.02 | 0.00 0.00 | 2.72 2.73", "O8 | -0.22 -1.51 -4.25 | 0.02 -0.03 -0.05 | -0.01 0.00 | -1.34 -1.34"]}, "curves_in_HSE06": {"columns": "x | Q in u½Å | the cell's energy in eV above its own minimum, of Fe_Zr(0) | of Fe_Zr(-1). Brackets mark a point that the curve leaves out, as one charge's electrons are changing their state there or before it, and a dash one that wasn't obtained.", "points": ["-1.45 | -3.57 | 2.631 | (7.187)", "-1.12 | -2.75 | 1.430 | 5.146", "-0.78 | -1.91 | 0.633 | 3.453", "-0.43 | -1.05 | 0.175 | 2.119", "0.00 | 0.00 | 0.000 | 0.976", "0.25 | 0.61 | 0.049 | 0.530", "0.50 | 1.23 | 0.185 | 0.228", "0.75 | 1.84 | 0.387 | 0.055", "1.00 | 2.46 | (0.629) | 0.000", "1.39 | 3.43 | (0.791) | 0.131", "1.85 | 4.55 | – | 0.598", "2.30 | 5.65 | – | 1.418", "2.74 | 6.74 | – | 2.639"]}, "host_crystal": {"primitive_cell_Å": ["5.1534 0.0000 -0.0098", "0.0000 5.2249 0.0000", "-0.8617 0.0000 5.2606"], "supercell_matrix": [[-1, -2, -1], [1, -2, 1], [-2, 1, 1]], "nearest_image_Å": 12.5, "means_over_directions_in_r²SCAN": {"optical_permittivity": 4.86, "static_permittivity": 20.1, "mean_longitudinal_optical_phonon_meV": 87}, "masses_of_one_band_and_valley_in_HSE06": {"electron": {"density_of_states": 3.1, "harmonic_mean": 1.4}, "hole": {"density_of_states": 3.3, "harmonic_mean": 2.6}}}, "notes_on_the_results": {"notes_with_values_in_HSE06_unless_they_name_another_method": ["In the search for starts Fe_Zr(0) had another spin within 0.1 eV, so its spin is undecided."]}, "run_times": ["HSE06 relaxation and search for lower electronic states in our DFT code, 3 runs (144 atoms): 28 to 46 s each on one H100.", "HSE06 in our DFT code: both charges' relaxations, the points of both curves, and the searches for lower electronic states (144 atoms): 223 s on one H100.", "HSE06 relaxation of the perfect supercell, and band edges in the primitive cell, in our DFT code (144 atoms): 16 s on one H200.", "HSE06 electron–phonon couplings with the band edges in our DFT code (144 atoms): 164 s on one H100.", "DD-r²SCAN in our DFT code: both charges' relaxations, the points of both curves, and the searches for lower electronic states (144 atoms): 323 s on one H100.", "DD-r²SCAN relaxation of the perfect supercell, and band edges in the primitive cell, in our DFT code (144 atoms): 24 s on one H200.", "HISS in our DFT code: both charges' relaxations, the points of both curves, and the searches for lower electronic states (144 atoms): 304 s on one H100.", "HISS relaxation of the perfect supercell, and band edges in the primitive cell, in our DFT code (144 atoms): 33 s on one H200.", "r²SCAN in our DFT code: both charges' relaxations, the points of both curves, and the searches for lower electronic states (144 atoms): 1,081 s on 32 vCPUs (AMD EPYC 9755).", "r²SCAN relaxation of the perfect supercell, and band edges in the primitive cell, in our DFT code (144 atoms): 12 s on 32 vCPUs (AMD EPYC)."]}